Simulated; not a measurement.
{"formula": "HfTiO4", "space_group": "P2/c", "property": "point defect", "of": {"defect": "interstitial Hf"}, "method": {"name": "r²SCAN supercell at one k-point, searched from several starting structures in PBEsol, corrected for its size, and set against HSE06's band edges", "program": "VASP 6.6.1, with our DFT code for the band edges and the permittivity, and pydefect 0.10.1 for the correction", "known_error": "This sort of defect wasn't checked systematically, but donors' levels deeper than 0.1 eV were 0.4 eV from measured ones on average, and anion vacancies' 0.6 eV; formation energies were 0.5 eV off for Schottky and Frenkel pairs, nearly all in halides, and a like calculation of neutral oxygen vacancies was 0.8 eV off."}, "notes": ["Charges from +5 to 0 were calculated, in a supercell of 96 atoms whose images lie 10.3 Å apart. There, at one mean-value k-point, away from Γ, VASP relaxed twelve defect structures with PBEsol, and then, with r²SCAN, the best at each charge that the defect held. A relaxation stops, often at its first step in the second functional, once it is predicted to gain under 4 meV more in the first or 8 meV in the second, and that gain is counted. One that runs out of steps may have up to 50 meV left. The size correction (after Kumagai and Oba) uses a static permittivity of 19 to 44 by axis.", "The remaining notes are on the crystal's structure and ground state.", "In a wide-gap oxide of Ti, V, Nb, Ta, Mo or W, the gap in r²SCAN is typically 0 to 15% below the measured edge of absorption, by our tests."], "caution": "Some of these results are doubtful; see the notes after them.", "values": {"host_band_gap_eV": 4.83, "stable_charges": null, "transition_levels": [{"charges": "+4/+3", "above_valence_band_eV": 3.57, "below_conduction_band_eV": 1.26}, {"charges": "+3/+2", "above_valence_band_eV": null, "below_conduction_band_eV": null}, {"charges": "+2/+1", "above_valence_band_eV": null, "below_conduction_band_eV": null}, {"charges": "+1/0", "above_valence_band_eV": 4.06, "below_conduction_band_eV": 0.77}], "formation_energy_with_fermi_level_at_valence_band_top_eV": {"+4": -9.14, "+3": -5.57, "+2": null, "+1": 1.92, "0": 5.98}, "formation_energy_with_fermi_level_in_mid_gap_eV": 0.51, "growth_for_these_energies": {"favours_the_defect": "most", "chemical_potentials_from_elements_at_0_K_eV": {"Hf": -3.4}, "in_equilibrium_with": ["the phases into which the crystal would decompose, in its place", "solid HfO₂ from the Materials Project", "solid TiO₂ from the Materials Project", "solid Ti₅O₉"]}, "opposite_growth": {"chemical_potentials_from_elements_at_0_K_eV": {"Hf": -9.21}, "in_equilibrium_with": ["the phases into which the crystal would decompose, in its place", "O₂ gas at 1000 K and 1 bar", "solid HfO₂ from the Materials Project"], "adds_to_formation_energy_eV": 5.8}, "unpaired_electrons": {"+4": 0, "+3": 1, "+2": 0, "+1": 1, "0": 0}, "capture_of_a_carrier": {"charge_before": 3, "captures": "hole", "zero_phonon_line_eV": 3.57, "relaxation_energy_eV": 0.6, "mean_phonon_energy_meV": 71, "huang_rhys_factor": 8.5, "classical_barrier_to_nonradiative_capture_eV": 3.67, "emission_peak_if_radiative_eV": 2.97, "emission_width_at_300_K_eV": 0.52}}, "structure": {"cell": {"a": 4.884, "b": 5.163, "c": 5.021, "beta": 97}, "sites": [["Hf", "2e", 0, 0.2369, 0.25], ["Ti", "2f", 0.5, 0.6971, 0.25], ["O", "4g", 0.2377, 0.0764, 0.5902], ["O", "4g", 0.2544, 0.4355, 0.9944]], "relaxed_in": "r²SCAN", "starting_structure": "a calculated one from the Alexandria database"}, "ground_state": {"method": "r²SCAN", "program": "our DFT code", "energy_above_hull_meV_per_atom": 17, "magnetic_order": "none"}, "notes_on_the_results": {"notes": ["Aligned by the mean electrostatic potential, HSE06's valence-band top lies 0.69 eV below r²SCAN's, and its conduction-band bottom 0.63 eV above r²SCAN's, whose gap is 3.51 eV with the supercell's settings. These values leave out spin–orbit coupling, which hardly changes the ground state's gap. Unless it is said below, a deep level stays put while those edges move, so its depth changes by that edge's shift.", "At a charge of +4, it has 6 O at 1.94 to 2.07 Å, and one Ti atom has moved 0.7 Å away from it. At a charge of +3, with one unpaired electron and 71% of the atoms' spin on two Ti, it has 6 O at 1.95 to 2.09 Å. At a charge of +5, with one unpaired electron and 75% of the atoms' spin on two O, it has 6 O at 1.94 to 2.07 Å. At a charge of +1, with one unpaired electron and 60% of the atoms' spin on one Ti, it has 8 O at 2.11 to 2.36 Å. At a charge of 0, it has 8 O at 2.16 to 2.39 Å.", "These energies put the crystal 17 meV per atom above its competing phases of other formulas, which is within the functional's error, so it is taken as level with them, which narrows the chemical potentials' range or fixes them. From its element at 0 K, whatever else that would form, it costs 3.40 eV less.", "At a charge of +3 the defect can capture a hole from the valence-band top, which frees 3.57 eV. The atoms then move, by 1.7 amu^½ Å in mass-weighted distance, and give 0.60 eV to phonons, so the emission peaks at 2.97 eV. Of that relaxation, 0.35 eV is the correction for the cell's size, mostly for the ions' polarisation beyond it. The motion and its forces are only those within the cell. By the forces that set off that motion, the phonons' mean energy is 71 meV, and so the Huang–Rhys factor is 8.5. That makes the band 0.49 eV wide at half its height in the cold, and 0.52 eV at 300 K. The two states' parabolas cross 3.7 eV up, which is the classical barrier to capture without light. Any error in HSE06's gap passes into these energies. Stiff modes rule the phonons' mean energy, so the Huang–Rhys factor is a lower bound. This isn't the light of a transition within Hf's own d or f shells, which wasn't calculated. The hole is taken from its band's edge, though by this method it first traps itself in this crystal, by 0.46 eV, which would lower the zero-phonon line by as much. In our tests in GaN, this method's emission peaks were 0.15 to 0.9 eV too low.", "Where Hf has a partly filled d or f shell, its levels are less sure, since r²SCAN misplaces such a shell. No run was made at a negative charge, since the search stops where PBEsol shows no level of the defect's own for more electrons, so such a state isn't ruled out. At a charge of +5 the correction for the cell's size is 2.0 eV. It takes the charge as a point, and hasn't been tested here at so high a charge, so what rests on that state is less sure than usual.", "At a charge of +5, but for the move of the valence-band top to HSE06's, holes are bound hardly more deeply than in the perfect crystal, if at all, and may lie on the host. So that charge isn't counted. The closed shell at a charge of +2 came out unstable beside a stable open one, from whose structure it wasn't started. So a lower form or spin of it may have been missed, and its energy and levels aren't settled. Whether a charge more positive than +4 is stable isn't known, since that turns on an energy that this method can't give.", "These numbers aren't settled, and are only for information. The charges that came out stable are +5, +4, +3, +1 and 0. With the Fermi level at the valence-band top, the formation energy came out at −9.55 eV at a charge of +5 and −1.70 eV at +2. Counted from the valence-band top, the runs put the level (+5/+4) at 0.41 eV and the level (+3/+1) at 3.75 eV.", "O₂ is taken as no richer than at 1000 K and 1 bar, and all else is at 0 K. With the Fermi level less than 2.29 eV above the valence-band top its energy is below zero, so it would form until it had pushed the Fermi level back.", "Its structure at a charge of +2 isn't described here, and may differ by bonds that are broken or made. Each charge's spin was chosen at a k-point that splits degenerate levels, and in PBEsol unless another came close there, so a higher one may be the true one. Only its likeliest places were calculated, so a lower one may have been missed. Only the nearest neighbours are listed, so longer bonds may be left out. In such a compound of Ti, HSE06's gap may be too wide as well as too narrow, and the levels' depths err with it. The edges' error also passes into the formation energies of charged states, and of those with a shallow or localised carrier."]}, "run_times": {"this_property": ["Our DFT code, r²SCAN single point (12 atoms, 90 k-points): 10 s on 4 vCPUs (AMD EPYC).", "Our DFT code, HSE06 single point with band energies (12 atoms, 40 k-points, bands at 5 k-points): 46 s on 16 vCPUs (AMD EPYC).", "Our DFT code, r²SCAN single point with band energies (12 atoms, 160 k-points, bands at 4 k-points): 12 s on 4 vCPUs (AMD EPYC).", "Our DFT code, r²SCAN DFPT Γ-point phonons, permittivity and Born charges with their ground state (12 atoms, 90 k-points, further k-points of its own for the field's response): 23 s on 16 vCPUs (AMD EPYC).", "pydefect, finite-size charge corrections, 17 runs: 2 to 3 s each on 4 vCPUs, summing to 38 s.", "Its runs, timed or not, include those on the perfect crystal, and any on an element, but not those behind its hull of competing phases."]}}